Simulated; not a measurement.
{"material": "amorphous Si oxynitride with 26% N", "nominal_atomic_percent": {"N": 16.61, "O": 47.28, "Si": 36.1}, "how_its_cells_were_made": "The learned potential PET-MAD-S 1.6 cooled 6 melts of about 98 atoms (starting temperature 3800 to 4400 K) at 85 to 97 K/ps, with its pressure corrected to DFT's, to 45% of their starting temperature, and then to 300 K in a few ps. VASP, in r²SCAN+rVV10 without spin, then relaxed each glass's atoms and volume at 0 K. Springs kept the hot anions from pairing. So fast a quench leaves more disorder than a real glass has, and the composition may really crystallise or unmix.", "cell": "Number 4 of 6. One cell's values scatter about the glass's.", "atoms_in_the_cell": {"N": 16, "O": 46, "Si": 35}, "structure": {"method": "A learned potential's quench, last relaxed in r²SCAN+rVV10 by our DFT code.", "cubic_cell_side_angstrom": 10.977, "positions_angstrom": {"N": [[5.32, 1.01, 6.36], [8.67, 0.59, 0.4], [2.09, 1.71, 1.49], [10.59, 2.32, 3.33], [8.74, 8.65, 8.7], [6.21, 7.08, 1.51], [8.26, 1.17, 4.73], [0.23, 7.58, 9.86], [2.14, 7.45, 0.94], [8.33, 6.18, 3.29], [6.42, 1.45, 0.28], [3.58, 10.22, 7.96], [0.22, 0.12, 1.68], [3.03, 7.77, 3.88], [2.05, 10.09, 10.63], [10.96, 10.64, 4.81]], "O": [[8.5, 3.24, 10.57], [10.08, 9.31, 0.24], [0.32, 5.89, 7.69], [6.83, 2.86, 6.56], [1.19, 9.46, 7.08], [9.17, 9.96, 3.37], [0.87, 7.04, 5.33], [10.29, 5.05, 10.05], [8.58, 9.93, 6.16], [3.99, 3.13, 2.76], [4.2, 3.49, 6.94], [3.09, 7.76, 6.57], [4.74, 8.64, 0.47], [5.59, 7.37, 4.81], [8.34, 3.69, 4.42], [8.14, 2.55, 2.18], [5.47, 2.39, 8.89], [4.19, 0.56, 10.31], [2.59, 8.06, 9.1], [6.17, 4.53, 2.36], [0.21, 0.89, 7.17], [2.38, 4.54, 1.31], [6.81, 9.87, 9.95], [2.9, 5.43, 5.58], [8.34, 7.59, 10.79], [10.76, 0.36, 9.77], [0.58, 8.63, 2.86], [9.63, 7.59, 6.44], [2.52, 0.4, 5.81], [5.2, 5.92, 6.91], [5.12, 4.57, 4.68], [10.03, 5.25, 5.4], [10.82, 2.77, 0.59], [10.73, 2.79, 8.95], [6.99, 8.01, 6.94], [4.19, 5.95, 10.94], [2.05, 1.3, 8.99], [2.65, 9.91, 2.22], [4.47, 9.67, 5.46], [6.02, 2.24, 3.98], [6.08, 7.32, 9.62], [7.53, 5.75, 5.81], [6.91, 9.89, 1.5], [5.15, 9.23, 3.08], [4.15, 3.03, 0.12], [1.87, 5.52, 9.92]], "Si": [[2.6, 8.83, 7.67], [0.44, 5.97, 9.31], [7.14, 10.85, 0.23], [9.69, 8.22, 10.1], [5.25, 7.13, 0.04], [7.97, 2.13, 0.66], [2.44, 6.96, 5.3], [2.98, 0.01, 9.4], [2.14, 8.34, 2.48], [8.58, 5.25, 4.66], [8.53, 8.57, 7.04], [6.35, 6.76, 6.13], [4.01, 10.9, 6.38], [9.17, 10.71, 4.87], [5.36, 3.6, 3.44], [4.54, 8.51, 4.36], [4.33, 4.84, 6.06], [10.09, 3.47, 10.29], [10.7, 6.41, 6.27], [1.7, 8.38, 10.45], [2.61, 5.84, 0.36], [3.15, 3.08, 1.39], [10.79, 10.03, 3.19], [6.72, 1.71, 5.36], [7.35, 8.34, 9.68], [0.37, 1.97, 1.95], [8.96, 2.43, 3.62], [5.07, 1.91, 10.38], [5.81, 8.76, 1.72], [1.97, 10.97, 1.19], [10.16, 10.89, 0.23], [1.01, 10.84, 6.16], [5.42, 2.47, 7.29], [0.45, 1.36, 8.69], [7.0, 5.93, 2.43]]}}, "density": {"method": "The volume that VASP's r²SCAN+rVV10 gave after the learned potential's quench.", "known_error": "It was 4% from the measured density (root mean square) in 45 oxide glasses and dense films.", "g_per_cm3": 2.44}, "thermal_conductivity": {"method": "Calculated by the harmonic theory of Allen and Feldman, in r²SCAN+rVV10 without spin, by our plane-wave PAW DFT code. That relaxed the cell's atoms again at its volume, to 0.003 eV/Å, and found its force constants by perturbation theory, at 500 eV and Γ. They were interpolated to 4×4×4 wavevectors, with the long-ranged forces of the Born charges. A mode's diffusivity sums its couplings to the others by the heat flux, and we gave that sum's delta function a Gaussian's standard deviation of 1.7 meV, which is four spacings of the lower half of the modes. The modes have Bose–Einstein statistics, and the structure is frozen at every temperature. Anharmonicity, the long free paths of sound waves, any electrons' heat and a film's interfaces are left out.", "known_error": "It usually reads low, and it failed its check on films. For about 55 bulk oxide glasses at room temperature, it gave a median 0.8 of the measured value, and 0.65 to 1.1 for eight in ten. About a quarter of those were measured as diffusivities, which we multiplied by our own heat capacities. For 19 oxide and nitride films the median was 0.8 too, but that range was 0.5 to 1.6, and it predicted the changes between one laboratory's films no better than assuming none. In–Zn and In–Ga–Zn oxides read 0.45 to 0.75, and no oxide of Hf or Zr could be checked. Other temperatures are nearly unchecked, and the cold values can be much lower still, as Si₃N₄'s was at 100 K.", "at_300_k_w_per_m_k": 0.961, "along_x_y_and_z_at_300_k_w_per_m_k": [1.01, 0.89, 0.985], "by_temperature_w_per_m_k": {"100 K": 0.416, "150 K": 0.617, "200 K": 0.765, "250 K": 0.876, "300 K": 0.961, "400 K": 1.08, "500 K": 1.15, "600 K": 1.2}}, "dielectric_response": {"method": "Perturbation theory in r²SCAN+rVV10 by our DFT code, on a shifted 2×2×2 mesh, with the ions' part from the harmonic modes at Γ. One soft mode can dominate that part in a cell.", "known_error": "These weren't themselves checked against measurements. In 356 oxide cells both constants were a median 2% above those of a method in VASP, whose static constant erred by about 25% against measured oxides. That one was 1.6 to 1.8 times too high for five of nine films with much La or Zr, and only 0.4 to 0.6 of the four highest measured constants, those of Nb₂O₅, SrTa₂O₆, LaLuO₃ and a bismuth borate.", "electronic_dielectric_constant": 2.56, "static_dielectric_constant": 4.69, "mean_born_charges_e": {"N": -2.0, "O": -1.7, "Si": 3.15}}, "run_times": ["r²SCAN+rVV10 relaxation, perturbation theory with a field and Allen–Feldman sums in our DFT code (97 atoms): 361 s on 16 vCPUs (AMD EPYC)."]}